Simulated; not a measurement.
{"formula": "TlGaTe2", "space_group": "I4/mcm", "property": "relaxed structure and formation energy", "method": {"name": "r²SCAN+rVV10", "program": "our DFT code", "known_error": "On compounds with a large volume per atom in our tests, it missed measured formation enthalpies by 0.06 eV per atom and volumes by 1.7% on average. Its competing phases and elements may have used one too. Put on one zero, their energies agreed within 0.13 meV per atom in nine of ten, but about one magnetic run in fifty ended in another state."}, "notes": ["A learned potential took the relaxation's first steps, and DFT finished it. No distortion of lower symmetry was looked for, except any that an order of spins or orbitals brings, so the crystal may be unstable against one.", "The values with spin–orbit coupling rest on a further run, with no atom moved. All the others leave it out. In our tests on six compounds, our DFT code and VASP differed by 0.01 eV per atom on average in the coupling's effect on the formation energy.", "The hull is built from a list of measured and predicted phases of these elements, in the same method. Most of those were relaxed by a learned potential and then loosely by DFT, which in a few left the potential's cell as it was.", "Without spin–orbit coupling, which lowers free atoms of Tl, Pb, Bi and Po, the cohesive energy is too high.", "The formation energy is relative to hcp Tl, α-Ga and trigonal Te.", "Our list of phases has no other structure of this formula, so none was compared.", "Without spin–orbit coupling, a narrow gap in r²SCAN+rVV10 of a compound of Sb, Te, Hg or Tl can be too wide as well as too narrow.", "With spin–orbit coupling a gap in r²SCAN+rVV10 is usually too narrow, so it needn't be nearer the real one than the gap without."], "caution": "Some of these results are doubtful; see the notes after them.", "structure": {"cell": {"a": 8.465, "c": 6.837}, "sites": [["Tl", "4a", 0, 0, 0.25], ["Ga", "4b", 0, 0.5, 0.25], ["Te", "8h", 0.1691, 0.6691, 0]], "relaxed_in": "r²SCAN+rVV10", "before_relaxation": {"source": "a measured one from the Crystallography Open Database", "space_group": "I4/mcm", "cell": {"a": 8.429, "c": 6.865}, "sites": [["Tl", "4a", 0, 0, 0.25], ["Ga", "4b", 0, 0.5, 0.25], ["Te", "8h", 0.17, 0.67, 0]]}}, "values": {"formation_energy_eV_per_atom": -0.443, "energy_above_hull_meV_per_atom": 0, "cohesive_energy_eV_per_atom": 3.04, "band_gap_eV": 0.67, "gap_is_direct": false, "least_direct_gap_eV": 0.75, "density_g_per_cm3": 7.18, "volume_Å3_per_atom": 30.62, "magnetic_order": "none", "formation_energy_with_spin_orbit_eV_per_atom": -0.404, "band_gap_with_spin_orbit_eV": 0.55, "least_direct_gap_with_spin_orbit_eV": 0.55, "dimensions_of_bonding": 3, "is_polar": false, "nearest_neighbours_Å": {"Ga–Te": 2.65, "Tl–Tl": 3.42}, "neighbours": {"Tl": "2 Tl at 3.42 Å and 8 Te at 3.58 Å", "Ga": "4 Te at 2.65 Å [GaTe₄ tetrahedron, angles 100 to 115°]", "Te": "2 Ga at 2.65 Å (80° apart) and 4 Tl at 3.58 Å"}, "shortest_distances_of_other_pairs_Å": {"Ga–Ga": 3.42}, "lowest_mixture_of_other_formulas": [{"formula": "Ga7Te10", "space_group": "R32", "share_of_atoms": 0.567, "formation_energy_eV_per_atom": -0.388, "structure_is_from": "the Materials Project"}, {"formula": "Tl5Te3", "space_group": "I4/mcm", "share_of_atoms": 0.4, "formation_energy_eV_per_atom": -0.338, "structure_is_from": "the Materials Project"}, {"formula": "GaTe", "space_group": "C2/m", "share_of_atoms": 0.033, "formation_energy_eV_per_atom": -0.416, "structure_is_from": "the Materials Project"}], "energy_above_that_mixture_meV_per_atom": -75}, "measured": ["Measured at an unlisted temperature: a = 8.429 Å and c = 6.865 Å (Müller et al., Zeitschrift für anorganische und allgemeine Chemie 398, 207, 1973; COD 1527851). The relaxed volume is 0.4% larger. In the measured cell, the relaxed fractional coordinates put every atom within 0.02 Å of its measured place.", "The measured band gap is 0.84 eV, at an unstated temperature, from thermal activation of conduction, taken here to be of the form with space group I4/mcm (quoted by Panich, arXiv:0804.1639, 2008).", "A measured gap includes the effects of vibrations and of spin–orbit coupling, which usually narrow it, and an optical one is lower again by the exciton's binding. Where the gap is indirect, a value that isn't said to be direct or indirect may be the lowest direct gap.", "Measured: band gap 1.2 eV (indirect).", "Measured: band gap 0.84 eV (thermal gap from electrical transport).", "Measured: volume 30.48 Å³/atom (diffraction)."], "notes_on_the_results": {"notes": ["With a gap as narrow as this crystal's, r²SCAN+rVV10 can put the wrong valley lowest, as it does in Ge.", "Through its 8 Te, Tl shares faces with 2 Tl, edges with 4 Tl and 4 Ga, and corners with 8 Tl and 8 Ga. Through its 4 Te, Ga shares edges with 4 Tl and 2 Ga, and corners with 8 Tl.", "The relaxed crystal is itself among the listed phases, one from the Materials Project, and the Materials Project or the COD lists a sample in its space group.", "No moments survive from a start with parallel spins.", "The band gap is indirect, from the zone-boundary point k = (1, 0, 0) to a point near k = (0.5, 0.5, 0.25). The least direct gap lies at a point near k = (1, 0, 0.13). Here k is in the reciprocal axes of the conventional cell.", "Spin–orbit coupling changes the gap by at most a third, and on average narrows the direct gaps by under a third of the least one, so the bands are taken not to be inverted by it."]}, "run_times": {"relaxation_and_ground_state": ["Our DFT code, r²SCAN+rVV10 single point, 2 runs (8 atoms): 4 s (45 k-points) and 6 s (32 k-points, spin-polarised) on 4 vCPUs (AMD EPYC).", "Our DFT code, r²SCAN+rVV10 relaxation (8 atoms, 96 k-points, 6 steps): 11 s on 4 vCPUs (AMD EPYC).", "Our DFT code, r²SCAN+rVV10 relaxation (8 atoms, 192 k-points, 4 steps): 6 s on 16 vCPUs (AMD EPYC).", "Our DFT code, r²SCAN+rVV10 single point with band energies, 4 runs (8 atoms, 96 k-points): from 5 s (bands at 10 k-points) to 9 s (bands at 59 k-points) on 4 vCPUs (AMD EPYC), summing to 26 s.", "Our DFT code, r²SCAN+rVV10+SOC single point with band energies, 2 runs (8 atoms, 45 k-points): 5 s (bands at 11 k-points) and 11 s (with a search for the band edges over many further k-points) on 16 vCPUs (AMD EPYC).", "Together these used 9.0 vCPU-minutes."]}}